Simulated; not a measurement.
{"formula": "Mn(BF4)2", "space_group": "C2/m", "property": "magnetic ordering temperature, exchange couplings and magnons", "method": {"name": "r²SCAN+U+rVV10 (U = 1.7 eV on Mn) fit to collinear orders' energies, with a classical Monte Carlo", "program": "The DFT code and UppASD 6.0.2", "known_error": "On oxides and fluorides with a U it was mostly too low, and came within a quarter of the measured ordering temperature for 7 of 9 in our first test but only 1 of 11 in a second, where it gave 0.1 to 2 times the measured one, and it was far too high for a ferromagnetic iodide."}, "notes": ["These values belong to the calculated collinear order, which may well not be the real one, and another order would have others.", "The couplings are from the energies of collinear orders, with the relaxed crystal held. 10 runs were made, in cells of up to 22 atoms. The k-meshes have 36 to 45 points.", "The model leaves out anisotropy, which can hold a collinear order against a small gain.", "The Curie–Weiss temperature is much rougher than an ordering temperature, and can have the wrong sign where couplings compete.", "A coupling's neighbours are the number of such pairs that an atom of its first site has, on average.", "With the same couplings, quantum spins S would have mean-field and Curie–Weiss temperatures (S + 1)/S times as large as these classical ones.", "With a U the couplings and magnons may still be too strong. Classical spins order too low, which can hide that in the temperature.", "The remaining notes are on the crystal's structure and ground state.", "In our tests on five chlorides and bromides, the gap in r²SCAN with a U was up to 1.5 eV too narrow. We have tested no fluoride, whose gap may be several eV too narrow.", "r²SCAN+U+rVV10 can choose the wrong magnetic order, or give one to a crystal that really has none."], "caution": "Some of these results are doubtful; see the notes after them.", "values": {"curie_temperature_K": null, "mean_field_temperature_K": null, "curie_weiss_temperature_K": -1.2, "model_keeps_the_order": false, "magnon_bandwidth_meV": null, "mean_spins_with_what_they_induce_μB": {"Mn": 5.0}, "chief_couplings": [{"pair": "Mn–Mn", "distance_Å": 5.05, "neighbours": 2, "J_meV": -0.13}, {"pair": "Mn–Mn", "distance_Å": 5.37, "neighbours": 4, "J_meV": -0.01}, {"pair": "Mn–Mn", "distance_Å": 5.4, "neighbours": 2, "J_meV": 0.0}, {"pair": "Mn–Mn", "distance_Å": 6.46, "neighbours": 4, "J_meV": 0.0}, {"pair": "Mn–Mn", "distance_Å": 7.39, "neighbours": 4, "J_meV": 0.0}]}, "structure": {"cell": {"a": 9.282, "b": 5.396, "c": 5.049, "beta": 105.56}, "sites": [["Mn", "2a", 0, 0, 0], ["B", "4i", 0.2008, 0, 0.6792], ["F", "4i", 0.1595, 0, 0.3875], ["F", "4i", 0.3523, 0, 0.7765], ["F", "8j", 0.1328, 0.206, 0.7723]], "relaxed_in": "r²SCAN+U+rVV10 (U = 1.7 eV on Mn)", "starting_structure": "a calculated one from the Alexandria database"}, "ground_state": {"method": "r²SCAN+U+rVV10", "program": "dft", "energy_above_hull_meV_per_atom": 52, "magnetic_order": "ferromagnetic", "kind_of_order_is_decided_in_this_method": false}, "notes_on_the_results": {"notes": ["They are fitted to E = −Σ J e·e over pairs of unit vectors, so a positive J favours parallel spins. There are 5 couplings, out to 7.4 Å, which take in those of longer bonds. They have as many terms as there are energies, so nothing tests the fit. One of the orders lies 0.29 meV per spin below the calculated order.", "All of one atom's couplings add up to: Mn −0.32 meV.", "Cooled in UppASD, the model ends in a spiral with a period of about 7.2 Å, 0.29 meV per spin below this order. In that state the Mn–Mn pairs at 5.05 Å that are parallel in this order have a mean cosine of −1.00, and the Mn–Mn pairs at 5.37 Å that are parallel in this order have a mean cosine of −0.65.", "In a classical Monte Carlo (UppASD) the cooled state orders at 0.29 K, against 1.0 K in mean field. Since that state isn't the collinear order that was calculated, neither of its temperatures is given as a value.", "The remaining notes are on the crystal's structure and ground state.", "The crystal lies 52 meV per atom above another structure of this formula, a measured one (COD 4331423) in space group Pnma.", "The magnetic order is undecided, since the lowest states are too close to rank with confidence.", "The gap depends on the order: in r²SCAN+U+rVV10 and on the same k-points, another state, with opposed spins and no net moment, has a gap that is 0.10 eV wider."]}, "run_times": {"this_property": ["r²SCAN+U+rVV10 single point, 10 runs (22 atoms, spin-polarised): from 5 s (45 k-points) to 11 s (36 k-points) on 16 vCPUs, summing to 76 s.", "UppASD, classical Heisenberg Monte Carlo temperature scan with the model's ground state (1 spin and 8 couplings per cell, supercells of some thousands of spins): 13 s on 16 vCPUs (AMD EPYC).", "Together these used 24 vCPU-minutes."]}}